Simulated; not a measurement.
{"material": "amorphous Zr₂Al₂O₇", "defect": "interstitial Na", "method": "These results are calculated by density functional theory, in the hybrid HSE06 unless a key names another functional. The film is modelled by 6 periodic cells, with no surface, which were chosen from 8 for a low energy and a wide gap. First the learned potential PET-MAD-S 1.6 quenched them from the melt at about 60 K/ps, with springs to keep hot anions from pairing. r²SCAN then aged each by keeping whichever of over 100 local disturbances lowered it, and r²SCAN+rVV10 relaxed it to zero stress. Plain r²SCAN then relaxed its atoms once more. Each site is a random hollow of a cell. The film only relaxes about the defect, and isn't melted or annealed with it, so an impurity that was there during growth may be bonded otherwise. The search can move the defect by a bond or more, and to another place at each charge. Our plane-wave PAW DFT code relaxed each charge at fixed volume and spin, first in r²SCAN (500 eV) from distorted starts and from the neighbouring charges' structures, and then in HSE06 (450 eV) from the best of those, at Γ. Spin–orbit coupling and zero-point motion are left out. Charged cells have Kumagai and Oba's correction, and vertical levels that of Gake et al., both in our own code, with the film's dielectric constants from perturbation theory in r²SCAN, at Γ in one to three of its cells.", "known_error": "In our tests, mostly on vacancies, H and main-group guests in oxides and nitrides, a site's thermodynamic level in HSE06 moved by 0.05 eV in VASP at the same structures (root mean square), by 0.2 in a cell four times as large, and by 0.2 with 60% more starts, which moved a mean of six sites by 0.1. Most hardly moved, and a few by 1 eV or more. Those starts moved HSE06's vertical levels by 0.4 eV, and formation energies in both HSE06 and r²SCAN by 0.2, apart from two sites in Si₃N₄. Where we compared them, HSE06's gaps of such cells lay from about 1.5 eV under measured ones (SiO₂ and AlN) to about 1 over (Nb₂O₅), so whether a level near an edge is in a real film's gap isn't settled.", "check_against_measurements": "In HSE06, eleven vertical levels in amorphous oxides were 0.9 eV from measured absorption, photoemission and detrapping energies (root mean square), which misses our bar of 0.6, though an absorption also has the attraction that these leave out. The error in a change was 1.2 eV, against 2.1 for predicting none. HSE06's thermodynamic levels in two silicate glasses failed against redox potentials in melts: under 80% of pairs were in order, and changes were worse than predicting none. A melt compensates each charge and these cells don't, and the errors follow the defect's charge, by about 1 eV for each unit.", "definitions": "A level is the Fermi level at which two relaxed charges are equal in energy, whatever barrier lies between them. A vertical level keeps the atoms of its first charge, and has no attraction between electron and hole. Each method's edges are its own highest filled and lowest empty levels of the same cell with nothing added. They can be tail states, and they and the film's own traps can lie on the miscoordinated atoms that a fast quench leaves. U is the level at which a charge gains an electron less that at which it loses one. It is given only at sites where every carrier is on or beside the defect, and the spin on the Na changes in both steps with no bond between anions made or broken, so its mean needn't be the difference of the mean levels. A carrier counts as spread if under about half of it lies in a sphere of 15 atoms' volume. So small a cell can't hold a shallow, hydrogen-like state. A state with no unpaired electron is spin-restricted. Each method has its own state of each charge, which is the lowest that it found, except that one with a spread carrier has to be 0.7 eV lower to count, and one with a carrier trapped elsewhere 0.5 eV. Charges that weren't tried can be lower, as the film itself can trap further carriers. A bond is any contact within 0.45 Å of the covalent radii's sum that no third atom bridges at over 80°. Formation energies have the Fermi level at the method's own valence edge, and exchange atoms with bcc Na. They leave out what the glass itself gained, where undoing the defect shows a gain. If the Na held all the change, its formal valence would be the charge. An atom's spin or share is that in its Voronoi cell.", "charges_tried": ["+1", "0"], "site": "1 of 6", "place_angstrom": [5.59, 8.84, 9.8], "the_host_cells_atoms_by_number_of_bonds_in_r2scan": {"Al": {"4": 6, "5": 12, "6": 2}, "O": {"3": 49, "4": 20, "5": 1}, "Zr": {"5": 1, "6": 5, "7": 11, "8": 3}}, "structure_before_relaxing_made_from_the_r2scan_host": {"lattice_angstrom": [[10.687, 0.014, -0.02], [0.013, 10.925, -0.003], [-0.019, -0.003, 10.468]], "positions_angstrom": {"Al1": [6.76, 8.61, 7.38], "Al2": [6.93, 5.65, 7.02], "Al3": [1.57, 10.05, 5.78], "Al4": [-0.47, 3.11, 3.59], "Al5": [4.49, 10.68, 9.73], "Al6": [6.2, 10.56, 2.06], "Al7": [4.22, 9.47, 6.69], "Al8": [9.28, 9.75, 7.52], "Al9": [1.66, 5.19, 5.63], "Al10": [7.29, 9.53, 4.71], "Al11": [7.59, 9.87, 10.31], "Al12": [4.49, 6.7, 8.56], "Al13": [7.41, 6.09, 4.16], "Al14": [9.52, 4.32, 1.08], "Al15": [3.92, 2.64, 0.07], "Al16": [1.07, 5.98, 2.55], "Al17": [9.47, 0.79, 5.26], "Al18": [6.32, 3.26, 4.87], "Al19": [4.49, 6.58, 5.16], "Al20": [0.92, 8.93, 2.6], "O21": [3.4, 10.61, 5.44], "O22": [5.0, 8.1, 7.64], "O23": [8.96, 2.8, 2.08], "O24": [4.42, 8.3, 1.84], "O25": [9.03, 2.48, 4.87], "O26": [7.28, 6.44, 2.33], "O27": [1.85, 5.67, 0.85], "O28": [8.64, 0.37, 6.73], "O29": [8.76, 5.89, 5.44], "O30": [1.59, 9.46, 4.12], "O31": [7.3, 7.07, 8.02], "O32": [1.84, 4.18, 7.26], "O33": [-0.1, 4.56, 2.58], "O34": [3.35, 9.39, 9.82], "O35": [4.6, 3.74, 5.22], "O36": [5.9, 10.43, 0.28], "O37": [7.5, 9.87, 8.48], "O38": [0.56, 0.66, 5.73], "O39": [7.86, 1.96, 8.69], "O40": [0.34, 3.85, 5.24], "O41": [8.67, 10.65, 4.12], "O42": [4.57, 6.05, 3.49], "O43": [3.37, 0.95, -0.08], "O44": [6.15, 1.55, 5.48], "O45": [7.76, 4.23, 10.83], "O46": [3.23, 2.04, 6.56], "O47": [9.56, 6.17, 0.76], "O48": [4.72, 6.81, 10.28], "O49": [3.39, 5.73, 6.22], "O50": [5.83, 9.82, 3.61], "O51": [10.38, 10.58, 8.75], "O52": [10.85, 1.46, 3.15], "O53": [6.22, 6.38, 5.51], "O54": [2.86, 2.98, 1.46], "O55": [1.32, 1.43, 8.67], "O56": [3.83, 11.28, 2.9], "O57": [-0.14, 3.57, 10.28], "O58": [8.04, 7.96, 3.96], "O59": [2.02, 7.59, 2.29], "O60": [8.65, 0.41, 0.11], "O61": [5.28, 2.63, 3.27], "O62": [5.44, 5.22, 8.05], "O63": [10.5, 7.3, 3.24], "O64": [6.11, 9.84, 6.15], "O65": [4.06, 8.25, 5.14], "O66": [10.73, 9.19, 6.3], "O67": [0.7, 6.62, 6.08], "O68": [2.1, 5.26, 3.86], "O69": [5.67, 2.58, 10.62], "O70": [5.45, 2.52, 7.94], "O71": [8.13, 8.13, -0.07], "O72": [1.08, 8.46, 9.91], "O73": [8.28, 4.87, 8.16], "O74": [7.13, 3.94, 6.31], "O75": [0.46, 0.96, 0.63], "O76": [10.11, 9.51, 1.95], "O77": [4.85, 10.79, 8.02], "O78": [7.09, 1.13, 2.26], "O79": [2.7, 6.63, 8.82], "O80": [5.02, 4.55, 1.55], "O81": [10.09, 2.78, 7.62], "O82": [0.17, 5.92, 8.7], "O83": [8.25, 8.75, 6.21], "O84": [7.69, 9.65, 1.75], "O85": [3.33, 3.76, 9.31], "O86": [1.99, 10.05, 1.59], "O87": [2.6, 2.41, 3.89], "O88": [2.4, 9.23, 7.21], "O89": [7.17, 4.32, 3.7], "O90": [9.74, 8.08, 8.17], "Zr91": [3.94, 3.85, 7.23], "Zr92": [2.01, 1.23, 2.18], "Zr93": [6.78, 3.53, 9.09], "Zr94": [1.47, 4.69, 9.6], "Zr95": [6.59, 0.8, 7.35], "Zr96": [9.14, 0.49, 2.08], "Zr97": [9.2, 3.98, 6.33], "Zr98": [3.71, 4.08, 3.12], "Zr99": [3.67, 9.29, 3.45], "Zr100": [9.92, 1.6, 9.38], "Zr101": [9.8, 7.68, 5.22], "Zr102": [2.82, 7.72, 0.36], "Zr103": [8.96, 6.59, 9.25], "Zr104": [1.26, 2.2, 6.86], "Zr105": [5.43, 6.49, 1.69], "Zr106": [4.16, 1.43, 4.74], "Zr107": [1.51, 10.52, 9.91], "Zr108": [8.81, 7.86, 1.89], "Zr109": [6.8, 3.1, 1.9], "Zr110": [1.06, 7.73, 7.9], "Na111": [5.59, 8.84, 9.8]}}, "gap_in_hse06_ev": 5.54, "gap_in_r2scan_ev": 4.32, "levels": [{"charges": "+1/0", "above_valence_edge_in_hse06_ev": 4.8, "below_conduction_edge_in_hse06_ev": 0.74, "above_valence_edge_in_r2scan_ev": 3.9, "notes_on_hse06": ["Here a carrier lies mainly on the film's atoms beyond the defect's first neighbours at charge 0, in a trap that the film has anyway or that the defect made."]}], "states_in_hse06": [{"charge": "+1", "unpaired_electrons": 0, "lowest_of_the_charges_tried_at_fermi_levels": "below 4.80 eV", "formation_energy_in_r2scan_ev": -2.76, "correction_included_in_hse06_ev": 0.21, "bonds_of_the_added_Na": "O at 2.11, O at 2.27, O at 2.27, O at 2.35, O at 2.62, O at 2.63, O at 2.65 Å", "other_minima": [{"uncorrected_energy_over_this_in_hse06_ev": 0.31, "unpaired_electrons": 0}], "unpaired_electrons_tried_in_either_method": [0], "starts": {"HSE06": 2, "r²SCAN": 6}, "largest_force_ev_per_angstrom": 0.01, "relaxed_positions_of_atoms_that_moved_over_0.15_angstrom": {"Al9": [1.43, 5.09, 5.56], "Al11": [7.73, 9.99, 10.3], "Al12": [4.32, 6.55, 8.35], "O32": [1.93, 4.18, 7.03], "O48": [4.6, 6.68, 10.24], "O49": [3.77, 5.89, 6.67], "O62": [5.54, 5.11, 8.21], "Na111": [5.81, 8.36, 9.83]}}, {"charge": "0", "unpaired_electrons": 1, "carriers": "some trapped elsewhere in the film", "lowest_of_the_charges_tried_at_fermi_levels": "above 4.80 eV", "formation_energy_in_r2scan_ev": 1.14, "bonds_of_the_added_Na": "O at 2.09, O at 2.26, O at 2.27, O at 2.35, O at 2.59, O at 2.61, O at 2.64 Å", "atoms_with_most_spin": [{"atom": "Zr105", "spin": 0.32, "from_the_added_atom_angstrom": 3.1, "bonds": "O at 1.98, O at 2.04, O at 2.06, O at 2.09, O at 2.10 Å"}, {"atom": "Zr102", "spin": 0.16, "from_the_added_atom_angstrom": 3.3, "bonds": "O at 2.08, O at 2.10, O at 2.13, O at 2.18, O at 2.24, O at 2.25, O at 2.33, O at 2.86 Å"}, {"atom": "Zr98", "spin": 0.14, "from_the_added_atom_angstrom": 6.1, "bonds": "O at 2.08, O at 2.14, O at 2.16, O at 2.17, O at 2.17, O at 2.19, O at 2.28 Å"}], "unpaired_electrons_tried_in_either_method": [1], "starts": {"HSE06": 2, "r²SCAN": 14}, "largest_force_ev_per_angstrom": 0.039, "relaxed_positions_of_atoms_that_moved_over_0.15_angstrom": {"Al9": [1.44, 5.11, 5.55], "Al11": [7.73, 9.98, 10.3], "Al12": [4.32, 6.55, 8.33], "O27": [1.65, 5.72, 0.82], "O32": [1.94, 4.18, 7.02], "O42": [4.67, 5.98, 3.62], "O48": [4.65, 6.69, 10.18], "O49": [3.78, 5.89, 6.65], "O62": [5.55, 5.1, 8.2], "Zr105": [5.29, 6.39, 1.66], "Na111": [5.83, 8.38, 9.8]}}]}